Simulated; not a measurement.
{"material": "amorphous Si₀.₈La₀.₂O₁.₁₆N₀.₅ on Si", "family": "amorphous insulators on silicon, germanium and other cubic channels", "design": {"channel": "Si", "host": "Si", "guest": "La", "share": 0.2, "nitrogen": 0.3}, "what": "one periodic stack of amorphous Si₀.₈La₀.₂O₁.₁₆N₀.₅ and Si(001), with two interfaces", "formula": "La10N28O67Si127", "method": "A stack is periodic, with two abrupt interfaces on Si(001), and has no native oxide, interlayer, hydrogen or fixed charge. The insulator has just enough extra anions to take the electrons of the faces' cut bonds. The insulator was melted and quenched between the faces by the learned potential PET-MAD, with every mass set to 25 u, under restraints that keep the channel whole, its back bonds free of anions, the anions apart and the film unpolarised. Then r²SCAN relaxed it for up to about eight steps at one k-point, with the channel's inner planes held, and lined up the two sides by the potentials at their atoms. The insulator's edges are medians over 6 cells of the glass alone, which PET-MAD quenched and r²SCAN relaxed. They are from PBE0 with 1/ε∞ of exact exchange, in one snapshot of PET-MAD's zero-point and 300 K vibrations. The channel's edges are HSE06's at r²SCAN's lattice, with the valence edge raised as spin–orbit coupling raises r²SCAN's. The code is our DFT code, but for the channel's lattice and spin–orbit shift and the glass's ε∞, which are VASP's.", "check_against_measurements": {"summary": "This method failed its check, against internal photoemission from one group on 12 channels and photoemission from seven groups on silicon. Between channels, a change in the insulator's conduction edge over the channel's valence edge was 0.68 eV off (root mean square), where 0.5 was allowed and predicting no change gives 0.70. A change of insulator was 0.69 eV off for electrons, against 0.64, and 0.87 for holes, against 0.92. Without silica, both were about twice as far off as predicting no change. Against internal photoemission, the conduction edges of insulators other than silica lay 0.5 eV too low on silicon, on average, and 0.5 eV too high on germanium. Barriers for holes were 0.7 eV too high on average, and Al₂O₃'s and HfO₂'s on silicon 0.9 to 2.3 eV too high. Nine of the alloy channels weren't compared, SiGe among them. The channel's gap, which the barrier for electrons subtracts, is unchecked, as are the density, the permittivity and the bonds.", "properties": {}}, "caveats": ["The potential feels no long-range field, and it sets where the ions near the interface end up, and so the interface's dipole. Melting eight pairs again in r²SCAN moved their mean barriers by up to 0.7 eV, and the standard errors leave that out.", "A stack has a gap if r²SCAN gives it over 0.3 eV at its one k-point. The others are averaged in, and the mean is unsound if they are the majority.", "By our own rule, a cell is partly crystallised if its cations' strongest Bragg peak is over half a perfect crystal's. Glassy ones have 0.15 to 0.4 of it, and some lie between.", "The hybrid's gaps of these glasses can miss those of real films by about 2 eV either way. Silica's is 9.9 eV against a measured 8.9 (Afanas'ev and Stesmans, 2000)."], "against_photoemission": "This very pair wasn't compared. In the check's Si₀.₅₇Hf₀.₄₃O₁.₂₆N₀.₄₉ on Si, the insulator's conduction edge over the channel's valence edge is 0.38 eV above one group's measured value, and the barrier for holes is 0.60 eV above one group's measured value. Nitrogen moves the valence edge, and this design may miss by another amount.", "this_stack": {"electron_barrier_ev": 1.937, "hole_barrier_ev": 3.022, "r2scan_gap_at_one_k_point_ev": 1.27}, "mean_of_all_stacks": {"electron_barrier_ev": 1.963, "hole_barrier_ev": 2.996, "percent_with_a_gap": 70.0}, "partly_crystallised": false, "strongest_bragg_peak_of_the_cations": 0.179, "mean_atom_of_the_channel_faces": {"bonds_to_insulator_anions": 2.0, "bonds_to_insulator_cations": 0.0, "bonds_along_the_face": 0.0, "share_with_under_four_bonds": 0.0}, "largest_force_left_ev_angstrom": 0.106, "quench_ps": 13.8, "structure_from_learned_potential": {"lattice_angstrom": [[10.88, 0.0, 0.0], [0.0, 10.88, 0.0], [0.0, 0.0, 31.893]], "sites_fractional": [["Si", 0.0398, 0.0338, 0.424], ["Si", 0.2468, 0.2449, 0.4307], ["Si", 0.0267, 0.5302, 0.4289], ["Si", 0.2405, 0.7298, 0.4249], ["Si", 0.5082, 0.0284, 0.422], ["Si", 0.7133, 0.2373, 0.427], ["Si", 0.5447, 0.5379, 0.4229], ["Si", 0.7481, 0.7573, 0.4291], ["Si", 0.1303, 0.3818, 0.3877], ["Si", 0.3746, 0.1405, 0.3815], ["Si", 0.1361, 0.8809, 0.3837], ["Si", 0.3828, 0.6254, 0.3836], ["Si", 0.6329, 0.3842, 0.3805], ["Si", 0.8767, 0.1341, 0.3885], ["Si", 0.6279, 0.8833, 0.3845], ["Si", 0.8827, 0.6361, 0.3862], ["Si", 0.0019, 0.2565, 0.3437], ["Si", 0.256, 0.0054, 0.3404], ["Si", 0.0046, 0.7569, 0.3417], ["Si", 0.2541, 0.4991, 0.342], ["Si", 0.5034, 0.2587, 0.3397], ["Si", 0.756, 0.006, 0.3425], ["Si", 0.5039, 0.7553, 0.3415], ["Si", 0.7615, 0.5088, 0.3409], ["Si", 0.125, 0.125, 0.2985], ["Si", 0.375, 0.375, 0.2985], ["Si", 0.125, 0.625, 0.2985], ["Si", 0.375, 0.875, 0.2985], ["Si", 0.625, 0.125, 0.2985], ["Si", 0.875, 0.375, 0.2985], ["Si", 0.625, 0.625, 0.2985], ["Si", 0.875, 0.875, 0.2985], ["Si", 0.0, 0.0, 0.2558], ["Si", 0.25, 0.25, 0.2558], ["Si", 0.0, 0.5, 0.2558], ["Si", 0.25, 0.75, 0.2558], ["Si", 0.5, 0.0, 0.2558], ["Si", 0.75, 0.25, 0.2558], ["Si", 0.5, 0.5, 0.2558], ["Si", 0.75, 0.75, 0.2558], ["Si", 0.125, 0.375, 0.2132], ["Si", 0.375, 0.125, 0.2132], ["Si", 0.125, 0.875, 0.2132], ["Si", 0.375, 0.625, 0.2132], ["Si", 0.625, 0.375, 0.2132], ["Si", 0.875, 0.125, 0.2132], ["Si", 0.625, 0.875, 0.2132], ["Si", 0.875, 0.625, 0.2132], ["Si", 0.0, 0.25, 0.1706], ["Si", 0.25, 0.0, 0.1706], ["Si", 0.0, 0.75, 0.1706], ["Si", 0.25, 0.5, 0.1706], ["Si", 0.5, 0.25, 0.1706], ["Si", 0.75, 0.0, 0.1706], ["Si", 0.5, 0.75, 0.1706], ["Si", 0.75, 0.5, 0.1706], ["Si", 0.125, 0.125, 0.1279], ["Si", 0.375, 0.375, 0.1279], ["Si", 0.125, 0.625, 0.1279], ["Si", 0.375, 0.875, 0.1279], ["Si", 0.625, 0.125, 0.1279], ["Si", 0.875, 0.375, 0.1279], ["Si", 0.625, 0.625, 0.1279], ["Si", 0.875, 0.875, 0.1279], ["Si", 0.0011, 0.9915, 0.0828], ["Si", 0.255, 0.2457, 0.084], ["Si", 0.0055, 0.4885, 0.0828], ["Si", 0.2464, 0.7508, 0.0859], ["Si", 0.4987, 0.9955, 0.0833], ["Si", 0.7575, 0.2421, 0.0862], ["Si", 0.4944, 0.5027, 0.0862], ["Si", 0.76, 0.7441, 0.0865], ["Si", 0.1373, 0.3625, 0.037], ["Si", 0.3698, 0.1179, 0.0383], ["Si", 0.1225, 0.8581, 0.0388], ["Si", 0.367, 0.629, 0.0428], ["Si", 0.6271, 0.3718, 0.0505], ["Si", 0.8699, 0.1103, 0.0398], ["Si", 0.633, 0.8625, 0.0447], ["Si", 0.873, 0.6129, 0.0422], ["Si", 0.0235, 0.2023, 0.0009], ["Si", 0.2297, 0.996, 0.9946], ["Si", 0.019, 0.6999, 0.9972], ["Si", 0.2475, 0.5175, 0.9936], ["Si", 0.5294, 0.2351, 0.0059], ["Si", 0.7181, 0.0056, 0.9969], ["Si", 0.5187, 0.7278, 0.0036], ["Si", 0.72, 0.5072, 0.0031], ["O", 0.0777, 0.1919, 0.7053], ["La", 0.8671, 0.5407, 0.6865], ["Si", 0.8973, 0.5745, 0.8455], ["O", 0.9765, 0.2701, 0.9576], ["Si", 0.8551, 0.9454, 0.4958], ["Si", 0.5038, 0.475, 0.9567], ["Si", 0.4109, 0.3312, 0.7339], ["O", 0.9549, 0.9798, 0.5442], ["N", 0.0046, 0.4865, 0.8194], ["N", 0.1255, 0.1315, 0.5417], ["N", 0.7742, 0.4419, 0.9604], ["N", 0.0822, 0.8854, 0.9076], ["Si", 0.3713, 0.2984, 0.522], ["O", 0.6919, 0.4871, 0.5269], ["O", 0.7545, 0.0472, 0.5051], ["O", 0.5266, 0.298, 0.5197], ["La", 0.9152, 0.4597, 0.5381], ["O", 0.9722, 0.9206, 0.6923], ["Si", 0.2195, 0.1229, 0.7178], ["O", 0.2034, 0.0702, 0.7645], ["O", 0.5263, 0.8473, 0.8878], ["Si", 0.2401, 0.8673, 0.9062], ["Si", 0.3424, 0.6073, 0.748], ["Si", 0.619, 0.3936, 0.4972], ["N", 0.5558, 0.2964, 0.7153], ["O", 0.5976, 0.4741, 0.8201], ["Si", 0.0914, 0.9978, 0.5139], ["Si", 0.3634, 0.6835, 0.6092], ["Si", 0.5294, 0.2306, 0.9093], ["Si", 0.8892, 0.4284, 0.7887], ["O", 0.8536, 0.6732, 0.5569], ["N", 0.7883, 0.8152, 0.4768], ["O", 0.7043, 0.8549, 0.5721], ["O", 0.9033, 0.8523, 0.6196], ["O", 0.0281, 0.7879, 0.7588], ["O", 0.133, 0.6342, 0.4394], ["Si", 0.6144, 0.6347, 0.6452], ["O", 0.6325, 0.133, 0.6141], ["O", 0.972, 0.478, 0.4719], ["O", 0.1294, 0.6057, 0.9813], ["O", 0.8372, 0.168, 0.7233], ["N", 0.2549, 0.451, 0.862], ["Si", 0.1035, 0.4021, 0.8456], ["Si", 0.5526, 0.9273, 0.9316], ["O", 0.9447, 0.7357, 0.9542], ["O", 0.3085, 0.6461, 0.5621], ["N", 0.2785, 0.0067, 0.6875], ["N", 0.6566, 0.3034, 0.8868], ["N", 0.3092, 0.2482, 0.7054], ["Si", 0.9177, 0.8604, 0.7378], ["O", 0.2824, 0.9412, 0.9496], ["N", 0.1009, 0.0759, 0.9772], ["Si", 0.2682, 0.9471, 0.6391], ["Si", 0.8097, 0.7684, 0.5922], ["La", 0.1401, 0.305, 0.6388], ["O", 0.0516, 0.6985, 0.6625], ["O", 0.0966, 0.4782, 0.5811], ["O", 0.4757, 0.8562, 0.5268], ["O", 0.164, 0.3126, 0.8095], ["O", 0.0057, 0.1291, 0.6161], ["Si", 0.5765, 0.4522, 0.7084], ["La", 0.8123, 0.1016, 0.6501], ["N", 0.3204, 0.056, 0.6053], ["Si", 0.2907, 0.394, 0.8096], ["O", 0.4271, 0.9823, 0.4623], ["Si", 0.5149, 0.8161, 0.7844], ["N", 0.3473, 0.4924, 0.9479], ["O", 0.8002, 0.7768, 0.7161], ["N", 0.9977, 0.9736, 0.4717], ["O", 0.895, 0.2425, 0.5542], ["La", 0.4223, 0.6436, 0.8694], ["O", 0.6085, 0.133, 0.4372], ["O", 0.6178, 0.1181, 0.9949], ["O", 0.3156, 0.7703, 0.467], ["O", 0.8574, 0.9584, 0.7683], ["O", 0.4071, 0.2937, 0.8876], ["O", 0.0892, 0.4779, 0.6782], ["N", 0.2746, 0.5687, 0.6319], ["Si", 0.7917, 0.9795, 0.9014], ["N", 0.2997, 0.9276, 0.861], ["O", 0.3476, 0.8173, 0.6303], ["O", 0.6043, 0.708, 0.8055], ["N", 0.5028, 0.0666, 0.904], ["N", 0.6448, 0.4954, 0.6634], ["O", 0.2392, 0.6514, 0.7132], ["O", 0.1461, 0.1334, 0.44], ["Si", 0.0483, 0.0277, 0.9278], ["O", 0.7446, 0.0443, 0.8596], ["Si", 0.1718, 0.599, 0.6713], ["O", 0.2781, 0.5284, 0.7867], ["O", 0.4916, 0.8309, 0.9654], ["O", 0.5946, 0.8805, 0.7475], ["Si", 0.9446, 0.2619, 0.7128], ["O", 0.3745, 0.1488, 0.5328], ["O", 0.5206, 0.4727, 0.4685], ["O", 0.3954, 0.3158, 0.7861], ["N", 0.7002, 0.9531, 0.9451], ["O", 0.5043, 0.9428, 0.8148], ["O", 0.3098, 0.2982, 0.4739], ["N", 0.3131, 0.3874, 0.5586], ["La", 0.4819, 0.1242, 0.6687], ["Si", 0.6643, 0.8406, 0.7046], ["Si", 0.2676, 0.0701, 0.5565], ["N", 0.788, 0.493, 0.8719], ["O", 0.13, 0.9013, 0.6264], ["Si", 0.2438, 0.5111, 0.5778], ["N", 0.576, 0.5813, 0.9893], ["O", 0.0229, 0.3545, 0.8841], ["O", 0.0988, 0.1337, 0.8963], ["O", 0.9019, 0.0464, 0.927], ["Si", 0.3627, 0.8844, 0.4954], ["N", 0.2374, 0.9436, 0.5217], ["O", 0.666, 0.5334, 0.7415], ["La", 0.6338, 0.7019, 0.5227], ["O", 0.6689, 0.9683, 0.6798], ["O", 0.2796, 0.7246, 0.9069], ["N", 0.7927, 0.3156, 0.8051], ["O", 0.2036, 0.312, 0.9355], ["O", 0.9814, 0.6685, 0.8728], ["O", 0.6387, 0.65, 0.441], ["N", 0.8224, 0.5803, 0.7959], ["Si", 0.3053, 0.3846, 0.9089], ["Si", 0.6682, 0.5779, 0.7906], ["Si", 0.0716, 0.2637, 0.9194], ["Si", 0.7054, 0.3812, 0.8426], ["Si", 0.9642, 0.7798, 0.9062], ["O", 0.9141, 0.3198, 0.6662], ["O", 0.7528, 0.6757, 0.6289], ["O", 0.724, 0.3177, 0.4708], ["Si", 0.4485, 0.9637, 0.8634], ["O", 0.5677, 0.5149, 0.9113], ["O", 0.8418, 0.8436, 0.888], ["N", 0.4289, 0.4929, 0.7248], ["Si", 0.9863, 0.1346, 0.5662], ["N", 0.3839, 0.7425, 0.7734], ["O", 0.9401, 0.3892, 0.7419], ["O", 0.5135, 0.6548, 0.6073], ["La", 0.198, 0.8834, 0.7882], ["Si", 0.7132, 0.4389, 0.9144], ["La", 0.5913, 0.0567, 0.5497], ["O", 0.5819, 0.7372, 0.6814], ["Si", 0.0191, 0.8427, 0.6517], ["La", 0.7286, 0.0999, 0.79], ["N", 0.5193, 0.3105, 0.9584]]}, "structure_after_r2scan": {"lattice_angstrom": [[10.88, 0.0, 0.0], [0.0, 10.88, 0.0], [0.0, 0.0, 31.893]], "sites_fractional": [["Si", 0.0355, 0.0364, 0.4232], ["Si", 0.24, 0.2478, 0.4302], ["Si", 0.0234, 0.5345, 0.4284], ["Si", 0.2357, 0.7328, 0.4246], ["Si", 0.5039, 0.0328, 0.4222], ["Si", 0.7087, 0.2412, 0.4275], ["Si", 0.539, 0.541, 0.4224], ["Si", 0.742, 0.76, 0.4281], ["Si", 0.1267, 0.3855, 0.3875], ["Si", 0.3708, 0.1436, 0.3817], ["Si", 0.1336, 0.8839, 0.3834], ["Si", 0.3782, 0.6287, 0.3833], ["Si", 0.6301, 0.387, 0.3807], ["Si", 0.8728, 0.1378, 0.3886], ["Si", 0.6232, 0.8869, 0.3846], ["Si", 0.8794, 0.6396, 0.3863], ["Si", 0.0015, 0.2571, 0.3434], ["Si", 0.2559, 0.0059, 0.3401], ["Si", 0.0041, 0.7571, 0.3415], ["Si", 0.2535, 0.4994, 0.3416], ["Si", 0.5029, 0.259, 0.3397], ["Si", 0.7546, 0.0065, 0.3425], ["Si", 0.5033, 0.7558, 0.3412], ["Si", 0.7611, 0.5094, 0.3409], ["Si", 0.125, 0.125, 0.2985], ["Si", 0.375, 0.375, 0.2985], ["Si", 0.125, 0.625, 0.2985], ["Si", 0.375, 0.875, 0.2985], ["Si", 0.625, 0.125, 0.2985], ["Si", 0.875, 0.375, 0.2985], ["Si", 0.625, 0.625, 0.2985], ["Si", 0.875, 0.875, 0.2985], ["Si", 0.0, 0.0, 0.2558], ["Si", 0.25, 0.25, 0.2558], ["Si", 0.0, 0.5, 0.2558], ["Si", 0.25, 0.75, 0.2558], ["Si", 0.5, 0.0, 0.2558], ["Si", 0.75, 0.25, 0.2558], ["Si", 0.5, 0.5, 0.2558], ["Si", 0.75, 0.75, 0.2558], ["Si", 0.125, 0.375, 0.2132], ["Si", 0.375, 0.125, 0.2132], ["Si", 0.125, 0.875, 0.2132], ["Si", 0.375, 0.625, 0.2132], ["Si", 0.625, 0.375, 0.2132], ["Si", 0.875, 0.125, 0.2132], ["Si", 0.625, 0.875, 0.2132], ["Si", 0.875, 0.625, 0.2132], ["Si", 0.0, 0.25, 0.1706], ["Si", 0.25, 0.0, 0.1706], ["Si", 0.0, 0.75, 0.1706], ["Si", 0.25, 0.5, 0.1706], ["Si", 0.5, 0.25, 0.1706], ["Si", 0.75, 0.0, 0.1706], ["Si", 0.5, 0.75, 0.1706], ["Si", 0.75, 0.5, 0.1706], ["Si", 0.125, 0.125, 0.1279], ["Si", 0.375, 0.375, 0.1279], ["Si", 0.125, 0.625, 0.1279], ["Si", 0.375, 0.875, 0.1279], ["Si", 0.625, 0.125, 0.1279], ["Si", 0.875, 0.375, 0.1279], ["Si", 0.625, 0.625, 0.1279], ["Si", 0.875, 0.875, 0.1279], ["Si", 0.0012, 0.9918, 0.083], ["Si", 0.2543, 0.2455, 0.0839], ["Si", 0.0048, 0.4888, 0.0828], ["Si", 0.2457, 0.7498, 0.086], ["Si", 0.4984, 0.9952, 0.0837], ["Si", 0.7561, 0.2421, 0.0864], ["Si", 0.4942, 0.5027, 0.0868], ["Si", 0.7595, 0.7446, 0.0867], ["Si", 0.1352, 0.3619, 0.0368], ["Si", 0.3677, 0.1151, 0.0382], ["Si", 0.121, 0.8573, 0.0389], ["Si", 0.3652, 0.6259, 0.0434], ["Si", 0.6241, 0.3711, 0.0508], ["Si", 0.8686, 0.1104, 0.04], ["Si", 0.6307, 0.8613, 0.0451], ["Si", 0.8696, 0.6114, 0.0424], ["Si", 0.0197, 0.2039, 0.0005], ["Si", 0.2266, 0.9945, 0.9948], ["Si", 0.0163, 0.7, 0.9983], ["Si", 0.2429, 0.5165, 0.994], ["Si", 0.5246, 0.2342, 0.0067], ["Si", 0.7138, 0.0058, 0.998], ["Si", 0.5139, 0.7268, 0.0045], ["Si", 0.7151, 0.5058, 0.0037], ["O", 0.0651, 0.1968, 0.7039], ["La", 0.8556, 0.5455, 0.6851], ["Si", 0.8883, 0.5751, 0.8459], ["O", 0.9722, 0.2698, 0.9567], ["Si", 0.848, 0.9482, 0.4939], ["Si", 0.4977, 0.4727, 0.9574], ["Si", 0.3976, 0.3377, 0.7297], ["O", 0.9455, 0.9826, 0.5429], ["N", 0.9965, 0.4905, 0.8192], ["N", 0.113, 0.1356, 0.5408], ["N", 0.7679, 0.441, 0.9609], ["N", 0.0761, 0.8825, 0.9095], ["Si", 0.3606, 0.3031, 0.5221], ["O", 0.68, 0.4903, 0.5281], ["O", 0.7505, 0.0534, 0.5027], ["O", 0.516, 0.3026, 0.5197], ["La", 0.9044, 0.4616, 0.5364], ["O", 0.9654, 0.9255, 0.6909], ["Si", 0.2066, 0.1298, 0.716], ["O", 0.1948, 0.0818, 0.7634], ["O", 0.5207, 0.8449, 0.8887], ["Si", 0.2333, 0.8639, 0.9065], ["Si", 0.3346, 0.6142, 0.7453], ["Si", 0.6092, 0.3979, 0.4973], ["N", 0.5415, 0.3012, 0.711], ["O", 0.5903, 0.4699, 0.8204], ["Si", 0.083, 0.0009, 0.5128], ["Si", 0.3517, 0.6909, 0.6079], ["Si", 0.5234, 0.2294, 0.9096], ["Si", 0.8814, 0.4311, 0.7883], ["O", 0.8419, 0.6762, 0.5567], ["N", 0.7796, 0.8186, 0.476], ["O", 0.6947, 0.8619, 0.5698], ["O", 0.892, 0.8586, 0.6181], ["O", 0.0263, 0.7895, 0.7563], ["O", 0.1294, 0.6378, 0.4407], ["Si", 0.6041, 0.6431, 0.645], ["O", 0.6171, 0.1319, 0.6117], ["O", 0.9678, 0.4798, 0.4712], ["O", 0.1259, 0.6058, 0.9818], ["O", 0.8265, 0.173, 0.7232], ["N", 0.2492, 0.4483, 0.8605], ["Si", 0.097, 0.4036, 0.8438], ["Si", 0.5458, 0.9261, 0.9324], ["O", 0.9387, 0.7334, 0.9557], ["O", 0.3008, 0.6495, 0.5606], ["N", 0.2644, 0.01, 0.687], ["N", 0.6505, 0.3023, 0.8872], ["N", 0.2943, 0.2549, 0.7018], ["Si", 0.915, 0.8629, 0.736], ["O", 0.2779, 0.9412, 0.9491], ["N", 0.0984, 0.0766, 0.978], ["Si", 0.2546, 0.9527, 0.6381], ["Si", 0.7982, 0.7751, 0.5907], ["La", 0.1277, 0.3063, 0.636], ["O", 0.0367, 0.7018, 0.6619], ["O", 0.0858, 0.4836, 0.5797], ["O", 0.4668, 0.8608, 0.5273], ["O", 0.156, 0.3213, 0.8056], ["O", 0.9923, 0.1289, 0.615], ["Si", 0.5668, 0.4565, 0.7064], ["La", 0.798, 0.111, 0.649], ["N", 0.3007, 0.0668, 0.6054], ["Si", 0.2842, 0.4, 0.8069], ["O", 0.4247, 0.9901, 0.4637], ["Si", 0.5094, 0.8166, 0.7837], ["N", 0.3408, 0.4897, 0.9482], ["O", 0.7961, 0.7797, 0.715], ["N", 0.9912, 0.9746, 0.4705], ["O", 0.8819, 0.244, 0.5544], ["La", 0.4145, 0.6419, 0.8707], ["O", 0.6029, 0.1378, 0.4382], ["O", 0.6181, 0.1213, 0.9962], ["O", 0.3128, 0.7756, 0.4663], ["O", 0.8591, 0.9592, 0.768], ["O", 0.4021, 0.293, 0.8875], ["O", 0.0771, 0.4806, 0.676], ["N", 0.2604, 0.5785, 0.6305], ["Si", 0.7864, 0.979, 0.9031], ["N", 0.2943, 0.919, 0.8608], ["O", 0.3397, 0.8269, 0.628], ["O", 0.5889, 0.7027, 0.8059], ["N", 0.4955, 0.0646, 0.9042], ["N", 0.6393, 0.5041, 0.6628], ["O", 0.2245, 0.6527, 0.7124], ["O", 0.1406, 0.1358, 0.4409], ["Si", 0.0431, 0.0252, 0.9294], ["O", 0.7418, 0.045, 0.8613], ["Si", 0.158, 0.6031, 0.67], ["O", 0.2782, 0.5381, 0.7866], ["O", 0.4852, 0.8297, 0.9664], ["O", 0.599, 0.8813, 0.7497], ["Si", 0.9329, 0.2673, 0.7117], ["O", 0.364, 0.1539, 0.5329], ["O", 0.5128, 0.4788, 0.4688], ["O", 0.3854, 0.3209, 0.7821], ["N", 0.6926, 0.9533, 0.9463], ["O", 0.4972, 0.9406, 0.8152], ["O", 0.2996, 0.3041, 0.4739], ["N", 0.302, 0.3885, 0.5602], ["La", 0.4679, 0.1292, 0.665], ["Si", 0.6596, 0.8445, 0.7047], ["Si", 0.2551, 0.0763, 0.5557], ["N", 0.7822, 0.4907, 0.8725], ["O", 0.1199, 0.9007, 0.6248], ["Si", 0.2331, 0.5166, 0.5771], ["N", 0.5703, 0.5801, 0.9902], ["O", 0.0177, 0.3483, 0.8813], ["O", 0.09, 0.1288, 0.8963], ["O", 0.8967, 0.0424, 0.9298], ["Si", 0.3558, 0.89, 0.4951], ["N", 0.2297, 0.9486, 0.5212], ["O", 0.6555, 0.5305, 0.7417], ["La", 0.6253, 0.7049, 0.5212], ["O", 0.6617, 0.9722, 0.6801], ["O", 0.2716, 0.7207, 0.9085], ["N", 0.7879, 0.316, 0.8053], ["O", 0.1969, 0.3104, 0.9335], ["O", 0.9724, 0.6669, 0.8741], ["O", 0.6335, 0.6524, 0.4405], ["N", 0.8114, 0.5802, 0.7967], ["Si", 0.2995, 0.3838, 0.9079], ["Si", 0.6576, 0.5746, 0.7907], ["Si", 0.065, 0.2614, 0.9179], ["Si", 0.7, 0.3792, 0.8431], ["Si", 0.9574, 0.7783, 0.9076], ["O", 0.8996, 0.3244, 0.6654], ["O", 0.7401, 0.6878, 0.6284], ["O", 0.7159, 0.3228, 0.4716], ["Si", 0.4419, 0.9597, 0.8639], ["O", 0.5617, 0.514, 0.9122], ["O", 0.8346, 0.8423, 0.8899], ["N", 0.4185, 0.4991, 0.7216], ["Si", 0.9735, 0.1348, 0.5649], ["N", 0.3787, 0.7515, 0.768], ["O", 0.9304, 0.3944, 0.7411], ["O", 0.5014, 0.6605, 0.6079], ["La", 0.1962, 0.8892, 0.7836], ["Si", 0.7073, 0.4379, 0.915], ["La", 0.5839, 0.0614, 0.5451], ["O", 0.5725, 0.7421, 0.6826], ["Si", 0.0071, 0.8464, 0.6499], ["La", 0.7313, 0.0981, 0.7912], ["N", 0.5129, 0.3082, 0.9589]]}, "definitions": "The barrier for holes is the channel's valence edge less the insulator's, and that for electrons is the insulator's conduction edge less the channel's. By our own rule, the glass's valence edge passes over one filled level for every 20 anions, which in oxides usually puts it 0.2 to 0.7 eV under the highest, and with nitrogen can put it further. Its conduction edge passes over up to as many empty levels that are spread over fewer than ten atoms.", "run_times": ["r²SCAN and HSE06 on the channel's crystal in our DFT code (8 atoms): 26 s on 16 vCPUs (Intel Xeon).", "melt, quench and vibrations of the glass with PET-MAD, 6 runs (114 atoms): 2,198 to 2,307 s each on 4 vCPUs (AMD EPYC).", "r²SCAN relaxation of the glass in our DFT code, 6 runs (114 atoms): 199 to 964 s each on 16 vCPUs (AMD EPYC, Intel Xeon).", "levels of the glass in our DFT code, once with HSE06 and twice with dielectric-dependent PBE0, 6 runs (114 atoms): 216 to 518 s each on 16 vCPUs (AMD EPYC, Intel Xeon).", "melt and quench of the insulator on the channel with PET-MAD, 10 runs (232 atoms): 568 to 1,410 s each on 16 vCPUs (AMD EPYC, Intel Xeon).", "r²SCAN relaxation of the stack in our DFT code, 10 runs (232 atoms): 103 to 299 s each on 16 vCPUs (AMD EPYC, Intel Xeon)."]}